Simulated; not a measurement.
{"formula": "LaIr2Al5", "space_group": "Immm", "property": "electric field gradients and quadrupole couplings", "method": {"name": "r²SCAN", "program": "dft", "known_error": "In our tests on 74 crystals, 83 quadrupole couplings of various elements lay typically 10% from the measured ones, and within 25% four times in five, though small ones can be far off."}, "notes": ["Spin–orbit coupling is left out, which can move the gradients at and beside Ir. In our tests it moved some heavy elements' by next to nothing, and Bi's in Bi₂Se₃ by over half."], "caution": "Some of these results are doubtful; see the notes after them.", "structure": {"cell": {"a": 4.094, "b": 7.296, "c": 9.926}, "sites": [["La", "2a", 0, 0, 0], ["Ir", "4j", 0.5, 0, 0.2613], ["Al", "2d", 0.5, 0, 0.5], ["Al", "8l", 0, 0.1878, 0.339]], "relaxed_in": "r²SCAN", "starting_structure": "a calculated one from the Open Quantum Materials Database"}, "values": {"sites": null}, "ground_state": {"method": "r²SCAN", "program": "dft", "energy_above_hull_meV_per_atom": 45, "magnetic_order": "none"}, "notes_on_the_results": {"notes": ["The gradients are for atoms at rest. Vzz is the tensor's principal value of largest size, in 10²¹ V/m², and η its asymmetry. C_Q is the size of eQVzz/h, for ¹⁹¹Ir, which has spin 3/2 and Q = +816 mb (Stone, IAEA, INDC(NDS)-0833, 2021). A site's number counts its element's sites in the structure's order. None is given as a value, since a gradient at Ir didn't settle.", "The gradient at Ir didn't settle, since its Vzz of about −0.57 changes by 0.15 on a coarser mesh of k-points.", "Vzz at other sites: La +17.7, Al1 −6.65, Al2 +2.31.", "At another element's site that isn't called unsure, a coarser mesh of k-points may change the gradient by up to a quarter, or by 0.04 × 10²¹ V/m² where it is small."]}, "run_times": {"this_property": ["r²SCAN single point with electric field gradients, 2 runs (8 atoms, 800 eV cutoff): 40 s (1,536 k-points) and 54 s (2,880 k-points) on 16 vCPUs (AMD EPYC)."]}}